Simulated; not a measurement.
{"formula": "Tb2FeSi2", "space_group": "C2/m", "property": "orbital make-up of the electronic states", "method": {"name": "r²SCAN, with Löwdin's projections of the states", "program": "our DFT code", "known_error": "In our tests on 61 crystals, our DFT code and VASP agreed within 0.05 eV on a centre and 1 point on a share nine times in ten, but another choice of orbitals often changes a share by 10 to 60% of itself, and typically moves a centre by 0.1 eV, or by 0.3 for an early metal's d and 0.7 for a metal's p."}, "notes": ["Our DFT code projects the states on free atoms' orbitals, made orthogonal by Löwdin's method, and our own script averages over energy, so counts and shares are approximate.", "A shell's centre is the mean energy of the middle 80% of its filled states, over all its element's atoms, and its marks are the means around their 10% and 90% points. Its count includes its share of the bonds, so a formally empty shell has one too.", "Energies are from the Fermi level, and states are counted down to −12 eV, or −17 for Tb 5d and Si 3p. A shell may have gaps between its marks, so its centre is a mean and needn't be a level. Weight in a distant band can pull a mark far out, and the centre too.", "Densities of states are of both spins, and are converged to about 5%, except beside narrow peaks and in dips. Those at the Fermi level are averaged over about 0.1 eV, so beside a steep edge they take in its tail.", "The rest of the states lies in shells that aren't named, such as most elements' outer s, or in no orbital, as between the atoms. Most metals' empty p shells aren't projected on, so their neighbours' counts and shares take in part of that weight.", "The d shell of Tb is wide enough to take in part of the neighbours' states, so its weight in the filled states and at the Fermi level can be too high.", "The remaining notes are on the crystal's structure and ground state.", "Tb is calculated as trivalent, with its 4f electrons held in the core, so their moment and levels are left out. Its PAW file is pslibrary's, regenerated with an added f projector that was set by agreement with VASP.", "r²SCAN puts the magnetic metals Cr, Fe and Co too low in energy beside many of their compounds, so one that has been made can seem unstable, most of all where that element is among its competing phases.", "r²SCAN can give a metal moments that are too large, or that the real one lacks, and can choose the wrong order."], "caution": "The crystal's structure or ground state is in some doubt; see the notes after the results.", "values": {"filled_shells": {"Tb 5d": {"electrons_per_atom": 2.2, "centre_eV": -2.34, "lower_mark_eV": -6.9, "upper_mark_eV": -0.4}, "Fe 3d": {"electrons_per_atom": 6.8, "centre_eV": -2.48, "lower_mark_eV": -4.0, "upper_mark_eV": -0.6}, "Si 3p": {"electrons_per_atom": 3.1, "centre_eV": -2.8, "lower_mark_eV": -5.2, "upper_mark_eV": -1.1}}, "states_at_the_fermi_level_per_eV_per_atom": 0.45, "mean_states_per_eV_per_atom_in_ranges_from_the_fermi_level": {"−1.5 to 0 eV": 0.7, "−0.3 to 0 eV": 0.51, "0 to 0.3 eV": 0.63, "0 to 1.5 eV": 0.64}, "shares_at_the_fermi_level_percent": {"Tb 5d": 49, "Fe 3d": 32, "Si 3p": 12, "the rest": 8}, "states_at_the_fermi_level_per_eV_per_atom_of_its_element": {"Tb 5d": 0.54, "Fe 3d": 0.72, "Si 3p": 0.13}}, "structure": {"cell": {"a": 10.576, "b": 4.18, "c": 10.085, "beta": 118.67}, "sites": [["Tb", "4i", -0.0013, 0, 0.1728], ["Tb", "4i", 0.1889, 0, 0.6077], ["Fe", "4i", 0.2743, 0, 0.1316], ["Si", "4i", 0.3498, 0, 0.936], ["Si", "4i", 0.4948, 0, 0.6207]], "relaxed_in": "r²SCAN", "starting_structure": "a measured one from the Crystallography Open Database"}, "ground_state": {"method": "r²SCAN", "program": "our DFT code", "energy_above_hull_meV_per_atom": 28, "magnetic_order_without_4f_moments": "antiferromagnetic"}, "notes_on_the_results": {"notes": ["Within 1.5 eV of the Fermi level the density of states, per eV and atom and averaged over about 0.1 eV, is highest (0.91) at −1.40 eV. Within 1.5 eV of the Fermi level it is lowest (0.43) at −0.05 eV.", "The remaining notes are on the crystal's structure and ground state.", "In its magnetic order, a distortion shifts atoms by up to 0.03 Å, which is averaged out in the structure that is given."]}, "run_times": {"this_property": ["Our DFT code, r²SCAN single point with density of states (20 atoms, 140 k-points, 936-point k-mesh for the density of states, spin-polarised): 7.2 min on 16 vCPUs (AMD EPYC)."]}}